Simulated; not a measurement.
{"formula": "K2Sc2NpO6", "space_group": "C2/m", "property": "magnetic ground state among collinear orders", "method": {"name": "r²SCAN", "program": "dft", "known_error": "On compounds of Ce, Yb and the actinides in our tests, it told rightly whether a magnet has a net moment or is an antiferromagnet in 29 of 41, and gave moments to 30 of 43 that have no magnetic order."}, "notes": ["The moments are spins alone, and a site's is that within a sphere whose radius is about 0.4 of its atom's shortest bond.", "The values with spin–orbit coupling rest on a further run, with no atom moved and the spins started along c. All the others leave it out. A small change in an actinide's spin doesn't show that the coupling matters little.", "A partly filled 5f shell has several states in r²SCAN, and a calculation can end in one that is up to 0.1 eV per atom above the lowest, with another gap and another ranking of the magnetic orders.", "The moments on neptunium are the spins alone, without the orbital moment, which opposes the spin and is usually as large or larger. The real moments on neptunium, and their order, may be quite different, or they may vanish.", "r²SCAN puts the filled 5f levels of neptunium too high and the empty ones too low, so the real gap may be much wider than r²SCAN's, as it was by 1.5 to 2 eV in our tests of three dioxides.", "With spin–orbit coupling a gap in r²SCAN is usually too narrow, so it needn't be nearer the real one than the gap without."], "caution": "Some of these results are doubtful; see the notes after them.", "values": {"magnetic_order": "antiferromagnetic", "kind_of_order_is_decided_in_this_method": false, "net_moment_μB_per_formula_unit": 0.0, "site_moments_μB": {"Np": [2.56, -2.56]}, "with_spin_orbit": {"sizes_of_spin_moments_μB": {"Np": 2.42}}, "without_it_on_the_same_k_points": {"sizes_of_spin_moments_μB": {"Np": 2.56}}, "list_of_orders_from_another_structure_or_filling": [{"order": "the ground state's order (spins opposed in 2/3 of the Np–Np pairs at 5.71 Å, none at 6.58 Å and all at 7.27 Å)", "energy_meV_per_magnetic_atom": -229}, {"order": "spins opposed in 2/3 of the Np–Np pairs at 5.71 Å, all at 6.58 Å and none at 7.27 Å", "energy_meV_per_magnetic_atom": -229}, {"order": "spins opposed in none of the Np–Np pairs at 5.71 Å, all at 6.58 Å and all at 7.27 Å", "energy_meV_per_magnetic_atom": -0.1}, {"order": "parallel spins", "energy_meV_per_magnetic_atom": 0}]}, "structure": {"cell": {"a": 5.701, "b": 9.904, "c": 6.582, "beta": 107.91}, "sites": [["K", "4g", 0, 0.1716, 0], ["Sc", "4h", 0, 0.3338, 0.5], ["Np", "2c", 0, 0, 0.5], ["O", "4i", 0.2807, 0, 0.33], ["O", "8j", 0.2288, 0.1758, 0.6704]], "relaxed_in": "r²SCAN", "starting_structure": "a calculated one from the Alexandria database"}, "ground_state": {"method": "r²SCAN", "program": "dft", "energy_above_hull_meV_per_atom": 56}, "notes_on_the_results": {"notes": ["By their coarse meshes of k-points, the list's energies can be several meV off.", "The runs in the list of orders had another structure, spin state or filling of the orbitals than the ground state, so their energies don't measure the coupling of its spins.", "Spins are opposed in 2/3 of the Np–Np pairs at 5.71 Å and in none at 6.58 Å. The spins form alternating (110) layers, 4.8 Å apart.", "This is the lowest state found from seven collinear starts. The list's distances and energies, per Np, are from rougher runs with fewer k-points, on the structure relaxed from parallel spins. With the two compared states relaxed and with the full k-points, this state lies 229 meV per Np below parallel spins. The list leaves out further states, from +0.2 up.", "Its orders lie further apart than couplings of spins could put them, mostly by their fillings of the 5f orbitals, so the order is in doubt."]}}